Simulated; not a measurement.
{"formula": "Ni5SnB", "space_group": "P4/mmm", "property": "Mössbauer parameters", "of": {"nucleus": "119Sn"}, "method": {"name": "r²SCAN", "program": "dft", "known_error": "In our tests its isomer shifts missed 27 measured ones by 0.12 mm/s on average, and its splittings were typically a quarter off, and too large for tin(II)."}, "notes": ["The parameters are for atoms at rest. Velocities are for the γ ray of 23.87 keV. The splitting has the sign of eQVzz, for the excited level's tabulated quadrupole moment Q of −132 mb (Stone, IAEA, INDC(NDS)-0833, 2021).", "The hyperfine field rests on the calculated magnetic order, leaves out its orbital and dipolar parts, and isn't given as a value. At Sb in Pd₂MnSb it was 15% too large (Phys. Rev. C 13, OSTI 7362589).", "The isomer shift is against CaSnO₃ or SnO₂, from the density at the nucleus by a straight line that is fitted to the measured shifts of 27 sites. How well it ranks similar crystals hasn't been tested.", "Spin–orbit coupling is left out, which can move the gradients at and beside Sn. In our tests it moved some heavy elements' by next to nothing, and Bi's in Bi₂Se₃ by over half.", "The gradients are those of the magnetic state, whose order, uneven filling of the orbitals or slight distortion can give a site a gradient or an asymmetry that the structure's symmetry forbids."], "caution": "The crystal's structure or ground state is in some doubt; see the notes after the results.", "structure": {"cell": {"a": 3.543, "c": 6.225}, "sites": [["Ni", "1a", 0, 0, 0], ["Ni", "4i", 0, 0.5, 0.3121], ["Sn", "1c", 0.5, 0.5, 0], ["B", "1b", 0, 0, 0.5]], "relaxed_in": "r²SCAN", "starting_structure": "a calculated one from the Alexandria database"}, "values": {"sites": {"Sn": {"isomer_shift_mm_per_s": 1.31, "quadrupole_splitting_mm_per_s": -0.04, "Vzz_1e21_V_per_m2": 0.48, "asymmetry": 0, "Vzz_axis": "along c", "contact_hyperfine_field_T": null}}}, "ground_state": {"method": "r²SCAN", "program": "dft", "energy_above_hull_meV_per_atom": 97, "magnetic_order": "ferromagnetic", "kind_of_order_is_decided_in_this_method": false}, "notes_on_the_results": {"notes": ["At Sn the calculation gives a contact hyperfine field of +2.7 T, counted as positive along the crystal's net spin moment.", "By Löwdin's projections, Sn's valence shell holds 1.41 s and 3.08 p electrons, of which the p orbital along the axis of Vzz holds 1.07 electrons, and the two across it 1.01 each on average. These counts move charge from anions to cations, so they compare only between sites with like neighbours, and to about 0.03 electron. In our tests an imbalance of under 0.2 electron followed the gradient poorly. In a few test crystals an s electron was worth about +3.6 mm/s of shift, and a p electron −0.4.", "The remaining notes are on the crystal's structure and ground state.", "The magnetic order is undecided, since the lowest states are too close to rank with confidence. DFT often gives a metal weak moments that the real one lacks, so this one's may not be real."]}, "run_times": {"this_property": ["r²SCAN single point with electric field gradients, 2 runs (7 atoms, spin-polarised): 70 s (2,268 k-points) and 1.7 min (5,054 k-points) on 16 vCPUs (Intel Xeon).", "r²SCAN single point (7 atoms, 1,152 k-points, spin-polarised): 3.3 min on 4 vCPUs (Intel Xeon).", "Together these used 60 vCPU-minutes."]}}